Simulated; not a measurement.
{"formula": "La3Si2O7Cl3", "space_group": "P2_1", "property": "electric field gradients and quadrupole couplings", "method": {"name": "r²SCAN", "program": "dft", "known_error": "In our tests on 74 crystals, 83 quadrupole couplings of various elements lay typically 10% from the measured ones, and within 25% four times in five, though small ones can be far off."}, "notes": ["The gradients are for atoms at rest. Vzz is the tensor's principal value of largest size. A coupling is the size of eQVzz/h, for the isotope's tabulated quadrupole moment Q (Stone, IAEA, INDC(NDS)-0833, 2021). A site's number counts its element's sites in the structure's order.", "The remaining notes are on the crystal's structure and ground state.", "The gap in r²SCAN is typically 20 to 30% too narrow, by our tests."], "caution": "Some of these results are doubtful; see the notes after them.", "values": {"sites": {"La1": {"Vzz_1e21_V_per_m2": 12.5, "asymmetry": 0.85, "isotope": "139La", "quadrupole_coupling_size_MHz": 62.5, "highest_NQR_line_MHz": 12.4}, "La2": {"Vzz_1e21_V_per_m2": -17.7, "asymmetry": 0.24, "isotope": "139La", "quadrupole_coupling_size_MHz": 88.1, "highest_NQR_line_MHz": 18.8}, "La3": {"Vzz_1e21_V_per_m2": -23.2, "asymmetry": 0.38, "isotope": "139La", "quadrupole_coupling_size_MHz": 116, "highest_NQR_line_MHz": 24.4}, "Si1": {"Vzz_1e21_V_per_m2": -2.36, "asymmetry": 0.61}, "Si2": {"Vzz_1e21_V_per_m2": 2.53, "asymmetry": 0.85}, "O1": {"Vzz_1e21_V_per_m2": 3.38, "asymmetry": 0.27, "isotope": "17O", "quadrupole_coupling_size_MHz": 2.09, "highest_NQR_line_MHz": 0.618}, "O2": {"Vzz_1e21_V_per_m2": 3.92, "asymmetry": 0.2, "isotope": "17O", "quadrupole_coupling_size_MHz": 2.43, "highest_NQR_line_MHz": 0.722}, "O3": {"Vzz_1e21_V_per_m2": 4.24, "asymmetry": 0.52, "isotope": "17O", "quadrupole_coupling_size_MHz": 2.62, "highest_NQR_line_MHz": 0.751}, "O4": {"Vzz_1e21_V_per_m2": 2.38, "asymmetry": 0.36, "isotope": "17O", "quadrupole_coupling_size_MHz": 1.48, "highest_NQR_line_MHz": 0.432}, "O5": {"Vzz_1e21_V_per_m2": 7.96, "asymmetry": 0.31, "isotope": "17O", "quadrupole_coupling_size_MHz": 4.93, "highest_NQR_line_MHz": 1.45}, "O6": {"Vzz_1e21_V_per_m2": 3.33, "asymmetry": 0.34, "isotope": "17O", "quadrupole_coupling_size_MHz": 2.06, "highest_NQR_line_MHz": 0.604}, "O7": {"Vzz_1e21_V_per_m2": 4.36, "asymmetry": 0.84, "isotope": "17O", "quadrupole_coupling_size_MHz": 2.7, "highest_NQR_line_MHz": 0.733}, "Cl1": {"Vzz_1e21_V_per_m2": 4.65, "asymmetry": 0.86, "Vzz_axis": "towards a neighbouring La", "isotope": "35Cl", "quadrupole_coupling_size_MHz": 9.18, "highest_NQR_line_MHz": 5.12}, "Cl2": {"Vzz_1e21_V_per_m2": -3.5, "asymmetry": 0.83, "Vzz_axis": "at 73° to its shortest bond (to La)", "isotope": "35Cl", "quadrupole_coupling_size_MHz": 6.92, "highest_NQR_line_MHz": 3.84}, "Cl3": {"Vzz_1e21_V_per_m2": -5.1, "asymmetry": 0.33, "Vzz_axis": "at 86° to its shortest bond (to La)", "isotope": "35Cl", "quadrupole_coupling_size_MHz": 10.1, "highest_NQR_line_MHz": 5.13}}}, "structure": {"cell": {"a": 5.382, "b": 12.168, "c": 7.929, "beta": 108.82}, "sites": [["La", "2a", 0.0229, 0, 0.4213], ["La", "2a", 0.2878, 0.9745, 0.9707], ["La", "2a", 0.4359, 0.2535, 0.2999], ["Si", "2a", 0.217, 0.6611, 0.9347], ["Si", "2a", 0.3903, 0.5494, 0.3156], ["O", "2a", 0.0884, 0.1226, 0.129], ["O", "2a", 0.1008, 0.5075, 0.3072], ["O", "2a", 0.2698, 0.7876, 0.9021], ["O", "2a", 0.359, 0.5935, 0.811], ["O", "2a", 0.377, 0.6219, 0.1381], ["O", "2a", 0.4125, 0.9487, 0.6966], ["O", "2a", 0.4474, 0.1112, 0.5031], ["Cl", "2a", 0.0122, 0.75, 0.4937], ["Cl", "2a", 0.1593, 0.3743, 0.9405], ["Cl", "2a", 0.4583, 0.8803, 0.3362]], "relaxed_in": "r²SCAN", "starting_structure": "a measured one from the Crystallography Open Database"}, "ground_state": {"method": "r²SCAN", "program": "dft", "energy_above_hull_meV_per_atom": 0, "magnetic_order": "none"}, "notes_on_the_results": {"notes": ["By Löwdin's projections, Cl1's p orbital along the axis of Vzz holds 1.77 electrons, and the two across it 1.84 each on average; Cl2's p orbital along the axis of Vzz holds 1.87 electrons, and the two across it 1.79 each on average; Cl3's p orbital along the axis of Vzz holds 1.87 electrons, and the two across it 1.79 each on average. These counts move charge from anions to cations, so they compare only between sites with like neighbours, and to about 0.03 electron. In our tests an imbalance of under 0.2 electron followed the gradient poorly.", "Where the asymmetry is near 1, Vzz's sign and axis say little."]}, "run_times": {"this_property": ["r²SCAN single point with electric field gradients (30 atoms, 80 k-points): 29 s on 16 vCPUs (AMD EPYC).", "r²SCAN single point (30 atoms, 80 k-points): 42 s on 16 vCPUs (AMD EPYC).", "Together these used 19 vCPU-minutes."]}}